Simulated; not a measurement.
{"formula": "Fe7CoN2", "space_group": "Fm-3m", "property": "optical response and colour of a metal", "method": {"name": "r²SCAN", "program": "dft", "known_error": "In our tests on 21 metals, its reflectance near 633 nm missed the measured one by 4 percentage points in the median, but by 19 to 28 in copper, TiN and AuAl₂, and in an earlier test by 38 in VN."}, "notes": ["The spectrum is that of independent particles, without local fields or spin–orbit coupling. The free electrons' damping isn't calculated, but taken as 0.1 eV. The transitions between bands are smeared by 0.1 eV, and their lifetimes, which would smooth peaks and dips, are left out.", "A reflectance is a flat surface's at normal incidence, and the colour is that of its mirror reflection in daylight. They and ε are means over polarisations. The film is free-standing and has that mean ε, and the sunlight is AM1.5G. The sphere is far smaller than the wavelength, and a value for a range is a mean over photon energy. The dip is the lowest clear local minimum from 390 to 750 nm, and its place is only rough.", "These are the figures of the magnetic order that is given, and can change much with that order. The plasma energy and colour can be far off if the moments are false.", "The lowest plasmon is taken as the first energy at which ε₁ rises through zero with an ε₂ under 2, or under 5 if that zero is sharp. The strongest peak of energy loss can lie far higher. Over 8 eV ε₁ often grazes zero, so the plasmon can be many eV wide, and another zero could have counted. Its energy hasn't been tested against measurement.", "The remaining notes are on the crystal's structure and ground state.", "r²SCAN can give a metal moments that are too large, or that the real one lacks, and can choose the wrong order."], "values": {"unscreened_plasma_energy_of_free_electrons_eV": 3.19, "lowest_plasmon_eV": 12.63, "interband_onset_eV": null, "reflectance_percent": {"450 nm": 47, "550 nm": 46, "633 nm": 47, "650 nm": 47}, "permittivity_at_633_nm": {"ε1": 4.7, "ε2": 17}, "dip_in_reflectance": {"wavelength_nm": 400, "reflectance_percent": 43}, "interband_ε2": {"0.5 eV": 50, "0.75 eV": 49, "1 eV": 34, "1.25 eV": 24, "1.5 eV": 15, "2 eV": 16, "3 eV": 13, "5 eV": 7.2}, "colour_CIELAB": {"L*": 74, "a*": 0, "b*": 0, "C*": 0}, "sunlight_absorbed_by_an_opaque_piece_percent": 47, "daylight_through_a_10_nm_film_percent": 27, "absorption_of_a_small_sphere_in_water_um2_per_um3": {"400 to 700 nm": 14, "700 to 1350 nm": 6.8}, "mean_interband_ε2_from_800_to_2500_nm": 34}, "structure": {"cell": {"a": 7.565}, "sites": [["Fe", "4a", 0, 0, 0], ["Fe", "24d", 0, 0.25, 0.25], ["Co", "4b", 0.5, 0.5, 0.5], ["N", "8c", 0.25, 0.25, 0.25]], "relaxed_in": "r²SCAN", "starting_structure": "a calculated one, made by putting other elements into a structure from the Materials Project or the Crystallography Open Database and relaxing it with the learned potential PET-OMat"}, "ground_state": {"method": "r²SCAN", "program": "dft", "energy_above_hull_meV_per_atom": 74, "magnetic_order": "ferromagnetic"}, "notes_on_the_results": {"notes": ["The mean ε₁ first rises through zero at 0.53 eV, but with an ε₂ of 57 that is too damped to count as a plasmon. The lowest zero that is sharp, or has little loss, is the plasmon at 12.63 eV.", "Up to 8 eV, the mean ε₂ of the transitions between bands has local peaks of 18 at 3.5 eV and 8.6 at 6.7 eV. It is already over 1 at 0.3 eV, the lowest energy that is looked at, so no onset is given. A clear window, in which it stays under 1 just above the plasmon, is looked for only where the plasmon lies under 5 eV.", "The absorption of a small sphere of it in water has no strong, clear peak between 0.5 and 5 eV, but rises to 59 μm² per μm³ by 5 eV. The sphere's plasmon needs ε₁ near −3.5 and a small ε₂."]}, "run_times": {"this_property": ["r²SCAN single point with independent-particle optics (10 atoms, 9×9×9 k-mesh, 158 bands, k·p interpolation between the k-points, spin-polarised): 2.1 min on 4 vCPUs (AMD EPYC)."]}}